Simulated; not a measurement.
{"formula": "BaAgNiF6", "space_group": "C2", "property": "band gap and magnetic moments under pressure", "method": {"name": "r²SCAN+U (U = 2.4 eV on Ni), from cells of slightly less and more volume with the shape and atoms relaxed, at 0 K", "program": "dft", "known_error": "In our tests of r²SCAN on nine mostly stiff crystals without moments, the gap's dE/d ln V was on average 1.0 eV from the measured one and its dE/dP 7 meV per GPa, though a soft crystal's error per GPa can be many times that, and those tests say nothing of a magnet's slopes."}, "notes": ["The remaining notes are on the crystal's structure and ground state.", "r²SCAN+U can choose the wrong magnetic order, or give one to a crystal that really has none."], "caution": "The crystal's structure or ground state is in some doubt; see the notes after the results.", "values": {"gap_slope_with_pressure_meV_per_GPa": -19.1, "gap_slope_with_log_volume_eV": 1.1, "least_direct_gap_slope_with_log_volume_eV": 1.09, "log_moment_slope_with_log_volume": 0.03, "hydrostatic_bulk_modulus_GPa": 57.5}, "structure": {"cell": {"a": 5.734, "b": 9.434, "c": 5.534, "beta": 91.91}, "sites": [["Ag", "2a", 0, 0, 0], ["Ba", "2b", 0, 0.3292, 0.5], ["Ni", "2a", 0, 0.6629, 0], ["F", "4c", 0.1307, 0.8257, 0.2051], ["F", "4c", 0.1453, 0.5272, 0.2281], ["F", "4c", 0.1995, 0.1581, 0.1872]], "relaxed_in": "r²SCAN+U (U = 2.4 eV on Ni)", "starting_structure": "a calculated one from the Alexandria database"}, "ground_state": {"method": "r²SCAN+U", "program": "dft", "energy_above_hull_meV_per_atom": 63, "band_gap_eV": 0.98, "magnetic_order": "antiferromagnetic", "kind_of_order_is_decided_in_this_method": false}, "notes_on_the_results": {"notes": ["With 2% less and more volume (steps of 0.02 in ln V), and the shape and atoms relaxed, in the same magnetic order, the pressure changes by +1.20 and −1.10 GPa, which is a bulk modulus of 57.5 GPa. Each 1% of volume changes a by 0.28%, b by 0.20% and c by 0.52%, and the angles too.", "The r²SCAN+U gap changes by −20 meV when squeezed and by +24 meV when stretched, so dE/d ln V is 1.10 eV and dE/dP is −19.1 meV per GPa.", "The gap stays direct, so the least direct gap has nearly the same slope.", "The integral of the spin density's size, which is 0.34 μB per atom, changes by −0.05% when squeezed and by +0.06% when stretched, so d ln m/d ln V is 0.03.", "The remaining notes are on the crystal's structure and ground state.", "The magnetic order is undecided, since the lowest states are too close to rank with confidence.", "The crystal has moments on Ag, which has no U, and in our tests on such compounds the gap in r²SCAN+U was typically a third of HSE06's."]}, "run_times": {"this_property": ["r²SCAN+U relaxation in a fixed cell, 7 runs (18 atoms, 128 k-points, spin-polarised): from 59 s (2 steps) to 3.5 min (5 steps) on 16 vCPUs (AMD EPYC), summing to 13 min.", "r²SCAN+U single point with band energies, 3 runs (18 atoms, 128 k-points, spin-polarised): from 57 s (bands at 48 k-points) to 62 s (bands at 74 k-points) on 16 vCPUs (AMD EPYC), summing to 3.0 min.", "Together these used 4.3 vCPU-hours."]}}